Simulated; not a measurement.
{"formula": "Fr5CuPoO2", "space_group": "P4/mmm", "property": "electric field gradients and quadrupole couplings", "method": {"name": "r²SCAN+rVV10", "program": "dft", "known_error": "In our tests on 74 crystals, 83 quadrupole couplings of various elements lay typically 10% from the measured ones, and within 25% four times in five, though small ones can be far off."}, "notes": ["The gradients are for atoms at rest. Vzz is the tensor's principal value of largest size. A coupling is the size of eQVzz/h, for the isotope's tabulated quadrupole moment Q (Stone, IAEA, INDC(NDS)-0833, 2021). A site's number counts its element's sites in the structure's order.", "Spin–orbit coupling is left out, which can move the gradients at and beside Po. In our tests it moved some heavy elements' by next to nothing, and Bi's in Bi₂Se₃ by over half.", "We haven't compared a gradient at Fr1, Fr2 and Po with measurement, so the known error doesn't cover it.", "The remaining notes are on the crystal's structure and ground state.", "Nearly all the compounds of Fr and Po from which the hull is built are copies of like elements' compounds, so a missing competing phase is likelier than usual.", "Without spin–orbit coupling, the gap in r²SCAN+rVV10 of a compound of Pb, Bi or Po can be far wider than the real one, as it is in PbTe and Bi₂Te₃."], "structure": {"cell": {"a": 6.07, "c": 9.649}, "sites": [["Fr", "1a", 0, 0, 0], ["Fr", "4i", 0, 0.5, 0.2796], ["Cu", "1b", 0, 0, 0.5], ["Po", "1c", 0.5, 0.5, 0], ["O", "2g", 0, 0, 0.3149]], "relaxed_in": "r²SCAN+rVV10", "starting_structure": "a guess, made by putting other elements into another crystal's structure, with its cell estimated from like compounds, by learned potentials and a fit to DFT's volumes"}, "values": {"sites": {"Fr1": {"Vzz_1e21_V_per_m2": -35.0, "asymmetry": 0.0}, "Fr2": {"Vzz_1e21_V_per_m2": -48.0, "asymmetry": 0.05}, "Cu": {"Vzz_1e21_V_per_m2": -10.8, "asymmetry": 0.0, "Vzz_axis": "along c (towards a neighbouring O)", "isotope": "63Cu", "quadrupole_coupling_size_MHz": 57.4, "highest_NQR_line_MHz": 28.7}, "Po": {"Vzz_1e21_V_per_m2": 0.79, "asymmetry": 0.0}, "O": {"Vzz_1e21_V_per_m2": 5.66, "asymmetry": 0.0, "isotope": "17O", "quadrupole_coupling_size_MHz": 3.51, "highest_NQR_line_MHz": 1.05}}}, "ground_state": {"method": "r²SCAN+rVV10", "program": "dft", "energy_above_hull_meV_per_atom": 0, "magnetic_order": "none"}, "notes_on_the_results": {"notes": ["By Löwdin's projections, Cu's d orbitals hold 9.57 electrons, and dxy + dx²−y² − (dxz + dyz)/2 − dz² is +0.39, with z along the axis of Vzz. These counts move charge from anions to cations, so they compare only between sites with like neighbours, and to about 0.03 electron. A positive imbalance makes Vzz more positive, but uneven p orbitals, which aren't counted, often outweigh it."]}, "run_times": {"this_property": ["r²SCAN+rVV10 single point with electric field gradients (9 atoms, 108 k-points): 48 s on 4 vCPUs (Intel Xeon).", "r²SCAN+rVV10 single point (9 atoms, 108 k-points): 58 s on 4 vCPUs (Intel Xeon).", "Together these used 7.1 vCPU-minutes."]}}